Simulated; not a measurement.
{"material": "amorphous SiO₂/largely crystalline HfO₂ with an oxide layer of 75% Tc and 25% Be", "family": "dipole layers between amorphous silica and largely crystalline hafnia", "design": {"dopant": "Be", "codopant": "Tc", "share": 75}, "added_cations_1e14_per_cm2": {"Be": 1.81, "Tc": 5.44}, "method": "Learned potentials made this structure. NEP89 quenched the two films, and PET-MAD relaxed them, and then, with every mass set to 25 u, melted the middle of the stack at 5000 K, held it at 3200 K for 4.5 ps, cooled it to 1400 K in 9 ps and then to 100 K, and relaxed it. r²SCAN at 500 eV (PAW, Γ point, dipole correction) then relaxed it for up to 12 steps, towards 0.12 eV/Å. Atoms tagged 0 stayed where the potentials put them, and those tagged 2 moved as one body. The undoped stacks' and crystalline oxides' values were calculated beforehand in the DFT code, with the same PAW files. A threshold shift is the vacuum step of a blank, which is the same stack with a layer of HfO₂, less this stack's. In trials with Tc alone, no chain of bonds joined the silica to the hafnia in 8 of 11 cells. The shift of such a cell is that of two separate faces with the oxide between them, and not of a bonded gate stack.", "check_against_measurements": "This method missed its check: for six elements, differences between mean shifts were 0.32 V off, where 0.25 was allowed and predicting no change gives 0.44. That supports a large change's direction, and not its size. The other quantities are unchecked. No measured shift was compared for Be. No measured shift was compared for Tc.", "limits": "There is no silicon channel, gate metal or fixed charge, and the layer was put at the interface by hand. The potentials have no explicit long-range electrostatics. PET-MAD's energies favour large dipoles more than r²SCAN's do, so it probably exaggerates differences between layers. The slab's free faces can set its gap. The melt's height is fixed by an assumed volume for each oxide, which the added thickness mostly repeats.", "note": "This is one small glass. Its step scatters from glass to glass by 0.6 to 1.2 V, depending on the layer, so only the mean of many is a prediction. A state's shares are as the DFT code divides it among the atoms, and another division would give other shares.", "zero_of_the_shifts": "The blank only adds HfO₂ to HfO₂, which should shift nothing, yet its vacuum step lies 0.26 ± 0.05 V from that of the stack with no layer, for an unknown cause. So the zero of these shifts is unsure by about that much, and those from the blank were mostly more negative than the measured ones.", "r2SCAN": {"vacuum_step_hafnia_less_silica_eV": -0.489, "slab_gap_eV": 1.553, "highest_filled_state_shares": {"Si": 0.0, "O": 0.95, "Hf": 0.05, "Tc": 0.0, "Be": 0.0}, "lowest_empty_state_shares": {"Si": 0.01, "O": 0.5, "Hf": 0.0, "Tc": 0.49, "Be": 0.01}, "threshold_shift_V": -1.137, "largest_force_left_eV_per_angstrom": 0.095, "dopants": {"Be": {"effective_coordination_number": 2.89, "oxygen_bond_angstrom": 1.534, "share_of_its_oxygens_on_Si": 0.0, "share_of_its_oxygens_on_Hf": 0.67}, "Tc": {"effective_coordination_number": 3.86, "oxygen_bond_angstrom": 1.717, "share_of_its_oxygens_on_Si": 0.04, "share_of_its_oxygens_on_Hf": 0.38}}, "Si_O_Si_bridges": 47, "oxygens_on_one_Si": 2, "O_O_bonds": 0}, "structure_from_the_learned_potentials": {"cell_angstrom": [10.5, 10.5, 31.0], "elements": "Si Si O O Si O O Si O Si Si Si O O O O Si Si O O O O Si O O O O O Si O Si O O O O O Si O Si O Si O O O O O O O O O Si O Si Si Si Si O Si O O O O O Si Si O O O O O O Si O O O O O O Hf O O O O O Hf O O Hf O Hf O O Hf O O O Hf Hf O Hf Hf O O Hf O O O O Hf Hf O Hf Hf Hf O O O O Hf O O O O O O O Hf O Hf Hf O O Hf O O O O Hf Hf Hf O Hf O O O O Tc O O O Tc O Be O O O Tc O O O O O Tc O Tc O O O O O O O Be O Tc", "tags": "1001111011100101110100101010010110101001110001111110100011100001001110101122122121122222211111211212222112122221212111122211111121222121212111221111111111111111111111111111111", "positions_angstrom": [[7.321, 4.076, 12.021], [10.06, 7.42, 6.195], [2.42, 7.739, 7.334], [3.465, 7.946, 9.623], [0.051, 0.933, 12.612], [10.274, 2.148, 11.533], [6.228, 5.804, 9.851], [6.4, 3.985, 6.742], [4.908, 10.026, 9.74], [2.58, 1.532, 11.756], [8.277, 2.105, 14.278], [7.18, 6.887, 5.889], [9.618, 8.591, 7.247], [4.143, 1.158, 11.942], [2.889, 2.609, 8.258], [0.636, 9.284, 9.66], [0.682, 3.395, 10.958], [7.524, 4.888, 9.416], [6.654, 5.325, 5.799], [0.598, 3.429, 9.345], [2.307, 5.9, 5.538], [6.117, 7.909, 5.158], [5.02, 5.284, 10.847], [0.992, 3.598, 6.732], [4.178, 4.278, 9.893], [8.722, 7.001, 5.33], [9.965, 7.429, 11.353], [6.251, 1.048, 8.306], [8.091, 9.01, 7.612], [5.756, 4.519, 12.089], [3.432, 8.661, 8.184], [2.096, 0.722, 10.44], [1.64, 1.035, 12.994], [0.709, 1.144, 8.179], [7.586, 3.629, 10.472], [4.889, 4.062, 7.311], [9.482, 5.895, 11.199], [2.571, 5.163, 8.012], [4.986, 8.916, 5.784], [1.934, 8.171, 11.718], [1.512, 0.048, 9.09], [10.329, 9.921, 12.063], [0.806, 8.001, 5.291], [0.138, 6.085, 6.956], [6.625, 2.439, 6.161], [3.509, 0.752, 17.73], [6.557, 0.335, 11.157], [8.306, 5.392, 12.254], [0.212, 4.859, 11.452], [8.868, 5.757, 9.69], [3.46, 7.882, 11.229], [2.778, 10.134, 8.177], [0.472, 8.699, 11.194], [1.266, 2.675, 8.067], [3.678, 4.028, 8.378], [6.469, 0.862, 6.681], [4.084, 6.417, 11.532], [4.956, 10.382, 11.35], [7.616, 2.852, 13.01], [7.447, 4.266, 7.941], [7.717, 10.283, 6.625], [4.834, 8.659, 7.39], [3.55, 8.438, 5.097], [6.467, 10.497, 9.519], [1.484, 5.181, 6.786], [7.299, 7.582, 7.375], [2.203, 3.095, 11.5], [7.682, 9.495, 9.115], [9.57, 1.231, 13.863], [5.354, 0.035, 5.756], [4.407, 8.999, 12.0], [2.321, 7.546, 5.719], [6.509, 0.663, 18.349], [10.31, 7.806, 22.006], [3.676, 4.311, 25.852], [6.121, 7.806, 25.9], [8.959, 0.788, 17.406], [6.441, 6.054, 24.088], [7.558, 0.806, 24.368], [2.608, 9.516, 20.34], [3.72, 6.051, 23.891], [1.104, 7.861, 18.351], [6.566, 8.069, 18.232], [8.975, 9.553, 23.891], [7.558, 4.305, 24.374], [8.929, 7.806, 25.848], [3.675, 0.807, 25.843], [2.309, 7.803, 24.369], [6.116, 0.801, 25.892], [1.251, 7.857, 20.566], [7.862, 0.87, 22.175], [0.915, 1.012, 18.494], [9.247, 9.595, 21.802], [5.369, 9.492, 20.234], [8.922, 0.808, 25.844], [2.211, 2.643, 16.63], [4.023, 9.508, 21.762], [10.223, 6.054, 25.477], [10.256, 4.332, 22.045], [2.31, 4.305, 24.374], [4.974, 9.552, 25.471], [6.44, 2.556, 24.085], [1.195, 9.554, 24.09], [6.684, 7.872, 20.586], [4.534, 3.377, 17.758], [6.12, 4.301, 25.903], [0.131, 9.627, 20.285], [8.968, 2.559, 23.891], [4.972, 6.052, 25.479], [2.306, 0.806, 24.372], [3.719, 2.562, 23.893], [9.089, 6.073, 21.721], [7.561, 7.803, 24.373], [4.165, 2.509, 21.742], [1.19, 6.053, 24.082], [2.636, 0.869, 22.247], [8.061, 8.902, 16.069], [10.432, 0.83, 22.099], [9.283, 2.511, 21.817], [8.927, 4.311, 25.849], [3.722, 9.551, 23.887], [1.189, 2.554, 24.082], [5.12, 0.744, 21.954], [7.724, 6.203, 20.316], [2.565, 4.218, 22.144], [0.363, 2.604, 20.315], [1.416, 0.694, 20.641], [5.136, 7.696, 21.972], [10.222, 9.553, 25.478], [3.918, 6.092, 21.785], [0.871, 7.802, 25.899], [0.865, 0.806, 25.901], [4.971, 2.554, 25.478], [2.375, 9.527, 15.742], [0.87, 4.302, 25.899], [7.764, 4.131, 22.137], [3.678, 7.805, 25.842], [7.091, 10.44, 16.625], [10.22, 2.554, 25.476], [1.224, 4.526, 20.627], [5.084, 4.455, 21.875], [6.584, 0.664, 20.349], [6.445, 9.552, 24.08], [8.968, 6.056, 23.891], [3.761, 1.24, 14.988], [7.826, 7.861, 22.291], [5.082, 7.182, 18.091], [5.24, 9.706, 16.016], [7.912, 9.502, 20.305], [7.39, 4.344, 17.544], [3.672, 0.024, 16.128], [8.165, 6.26, 15.59], [8.818, 7.71, 15.751], [8.573, 1.833, 19.844], [5.199, 6.086, 16.821], [2.067, 4.089, 18.743], [0.813, 6.886, 16.94], [3.782, 8.218, 17.828], [5.976, 2.637, 20.615], [0.034, 6.091, 20.226], [9.988, 3.238, 17.742], [8.79, 3.393, 15.246], [3.024, 2.762, 18.096], [2.241, 6.227, 16.348], [7.625, 4.629, 15.918], [6.203, 4.326, 15.109], [5.03, 6.431, 19.697], [10.297, 5.64, 17.415], [2.526, 6.161, 20.356], [7.242, 1.275, 15.152], [2.559, 7.818, 22.261], [10.394, 7.702, 15.667], [6.442, 3.911, 21.358], [3.092, 2.073, 19.975], [9.83, 1.782, 18.512]]}, "structure_after_r2SCAN": {"cell_angstrom": [10.5, 10.5, 31.0], "elements": "Si Si O O Si O O Si O Si Si Si O O O O Si Si O O O O Si O O O O O Si O Si O O O O O Si O Si O Si O O O O O O O O O Si O Si Si Si Si O Si O O O O O Si Si O O O O O O Si O O O O O O Hf O O O O O Hf O O Hf O Hf O O Hf O O O Hf Hf O Hf Hf O O Hf O O O O Hf Hf O Hf Hf Hf O O O O Hf O O O O O O O Hf O Hf Hf O O Hf O O O O Hf Hf Hf O Hf O O O O Tc O O O Tc O Be O O O Tc O O O O O Tc O Tc O O O O O O O Be O Tc", "tags": "1001111011100101110100101010010110101001110001111110100011100001001110101122122121122222211111211212222112122221212111122211111121222121212111221111111111111111111111111111111", "positions_angstrom": [[7.334, 4.106, 12.039], [10.06, 7.42, 6.195], [2.42, 7.739, 7.334], [3.475, 7.947, 9.621], [0.094, 0.957, 12.613], [10.3, 2.151, 11.517], [6.233, 5.796, 9.851], [6.4, 3.985, 6.742], [4.901, 10.039, 9.725], [2.605, 1.556, 11.738], [8.482, 2.324, 14.328], [7.18, 6.887, 5.889], [9.618, 8.591, 7.247], [4.165, 1.181, 11.917], [2.889, 2.609, 8.258], [0.638, 9.301, 9.669], [0.691, 3.409, 10.948], [7.532, 4.884, 9.42], [6.654, 5.325, 5.799], [0.6, 3.44, 9.336], [2.307, 5.9, 5.538], [6.117, 7.909, 5.158], [5.026, 5.279, 10.848], [0.992, 3.598, 6.732], [4.181, 4.276, 9.89], [8.722, 7.001, 5.33], [9.978, 7.446, 11.341], [6.251, 1.048, 8.306], [8.091, 9.01, 7.612], [5.76, 4.511, 12.084], [3.432, 8.661, 8.184], [2.118, 0.732, 10.431], [1.683, 1.062, 12.982], [0.709, 1.144, 8.179], [7.607, 3.642, 10.492], [4.889, 4.062, 7.311], [9.487, 5.914, 11.186], [2.571, 5.163, 8.012], [4.986, 8.916, 5.784], [1.948, 8.179, 11.715], [1.517, 0.056, 9.092], [10.365, 9.934, 12.089], [0.806, 8.001, 5.291], [0.138, 6.085, 6.956], [6.625, 2.439, 6.161], [4.009, 0.935, 17.82], [6.563, 0.329, 11.146], [8.31, 5.433, 12.242], [0.209, 4.868, 11.443], [8.874, 5.762, 9.678], [3.475, 7.888, 11.229], [2.778, 10.134, 8.177], [0.489, 8.713, 11.201], [1.266, 2.675, 8.067], [3.678, 4.028, 8.378], [6.469, 0.862, 6.681], [4.098, 6.423, 11.525], [4.962, 10.395, 11.336], [7.671, 2.927, 13.067], [7.447, 4.266, 7.941], [7.717, 10.283, 6.625], [4.834, 8.659, 7.39], [3.55, 8.438, 5.097], [6.466, 10.494, 9.516], [1.484, 5.181, 6.786], [7.299, 7.582, 7.375], [2.216, 3.114, 11.473], [7.678, 9.491, 9.112], [9.641, 1.294, 13.868], [5.354, 0.035, 5.756], [4.415, 9.014, 11.987], [2.321, 7.546, 5.719], [7.018, 0.83, 18.541], [10.86, 7.972, 22.163], [4.226, 4.478, 26.013], [6.671, 7.972, 26.061], [9.447, 1.101, 17.528], [6.991, 6.22, 24.249], [8.108, 0.972, 24.529], [3.14, 9.69, 20.499], [4.27, 6.217, 24.053], [1.689, 8.002, 18.5], [7.115, 8.217, 18.334], [9.525, 9.72, 24.052], [8.108, 4.471, 24.535], [9.479, 7.973, 26.01], [4.225, 0.973, 26.004], [2.86, 7.969, 24.531], [6.666, 0.968, 26.054], [1.789, 8.019, 20.727], [8.409, 1.043, 22.333], [1.408, 1.268, 18.62], [9.794, 9.763, 21.961], [5.901, 9.649, 20.406], [9.473, 0.974, 26.005], [2.862, 2.879, 16.767], [4.552, 9.67, 21.927], [10.773, 6.22, 25.638], [10.811, 4.508, 22.221], [2.86, 4.472, 24.535], [5.524, 9.718, 25.632], [6.99, 2.722, 24.247], [1.745, 9.721, 24.251], [7.229, 8.042, 20.762], [5.124, 3.586, 18.039], [6.67, 4.467, 26.064], [0.664, 9.789, 20.425], [9.518, 2.726, 24.053], [5.522, 6.219, 25.64], [2.856, 0.972, 24.533], [4.269, 2.728, 24.054], [9.627, 6.238, 21.872], [8.111, 7.97, 24.534], [4.702, 2.684, 21.924], [1.74, 6.22, 24.244], [3.164, 1.058, 22.383], [8.606, 9.224, 16.142], [10.974, 1.007, 22.232], [9.827, 2.69, 21.986], [9.477, 4.478, 26.01], [4.272, 9.718, 24.048], [1.739, 2.721, 24.243], [5.645, 0.91, 22.128], [8.253, 6.373, 20.472], [3.116, 4.363, 22.291], [0.887, 2.8, 20.45], [1.944, 0.857, 20.771], [5.687, 7.861, 22.156], [10.772, 9.72, 25.64], [4.47, 6.264, 21.957], [1.421, 7.968, 26.06], [1.416, 0.972, 26.062], [5.522, 2.721, 25.64], [2.918, 9.512, 15.987], [1.42, 4.468, 26.061], [8.309, 4.29, 22.29], [4.229, 7.971, 26.003], [7.596, 10.709, 16.8], [10.77, 2.721, 25.638], [1.761, 4.706, 20.796], [5.634, 4.632, 22.057], [7.106, 0.827, 20.545], [6.996, 9.719, 24.241], [9.519, 6.222, 24.052], [4.061, 1.268, 15.06], [8.378, 8.029, 22.446], [5.599, 7.38, 18.26], [5.76, 9.908, 16.151], [8.449, 9.674, 20.474], [8.038, 4.96, 17.304], [4.147, 0.121, 16.271], [8.982, 6.673, 15.283], [9.485, 8.144, 15.742], [9.091, 2.045, 19.998], [5.576, 6.264, 17.009], [2.621, 4.319, 18.89], [1.426, 7.19, 16.988], [4.336, 8.468, 18.034], [6.499, 2.805, 20.792], [0.563, 6.254, 20.374], [10.436, 3.549, 17.948], [9.212, 3.694, 15.018], [3.586, 2.993, 18.278], [2.848, 6.582, 16.343], [8.277, 5.126, 15.67], [6.79, 5.033, 14.926], [5.55, 6.643, 19.871], [10.891, 5.904, 17.28], [3.063, 6.324, 20.529], [7.55, 1.671, 15.432], [3.108, 7.991, 22.413], [11.041, 8.178, 15.808], [6.976, 4.075, 21.532], [3.626, 2.234, 20.089], [10.331, 2.055, 18.66]]}, "run_times": ["melt and quench of 2 cells with the learned potential PET-MAD, 64 runs (175 atoms): 2,237 to 7,540 s each on 4 vCPUs (AMD EPYC, Intel Xeon).", "r²SCAN relaxation, 126 runs (175 atoms): 213 to 1,659 s each on 16 vCPUs (AMD EPYC, Intel Xeon).", "HSE06 single point, 3 runs (175 atoms): 982 to 1,616 s each on 16 vCPUs (AMD EPYC, Intel Xeon)."]}